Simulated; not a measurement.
{"formula": "Y5Zr", "space_group": "Amm2", "property": "relaxed structure and formation energy", "method": {"name": "r²SCAN", "program": "dft", "known_error": "On alloys and other crystals with few anions or none in our tests, it missed measured formation enthalpies by 0.05 eV per atom and volumes by 1.5% on average. Its competing phases and elements may have used any of our builds. Put on one zero, their energies agreed within 0.13 meV per atom in nine of ten, but about one magnetic run in fifty ended in another state."}, "notes": ["A learned potential took the relaxation's first steps, and DFT finished it. No distortion of lower symmetry was looked for, except any that an order of spins or orbitals brings, so the crystal may be unstable against one.", "The hull is built from a list of measured and predicted phases of these elements, in the same method. Most of those were relaxed by a learned potential and then loosely by DFT, which in a few left the potential's cell as it was.", "In our tests the cohesive energies of 22 transition metals missed by 0.4 eV per atom on average, and a compound carries its elements' errors in proportion.", "The states at the Fermi level are averaged over about 0.1 eV.", "A label such as Y1 counts that element's sites, in the structure's order.", "The formation energy is relative to hcp Y (ferromagnetic in r²SCAN, unlike the real metal; the moments lower that metal by about 40 meV per Y atom) and ω-Zr (lower in r²SCAN than its usual form)."], "caution": "Some of these results are doubtful; see the notes after them.", "values": {"formation_energy_eV_per_atom": 0.085, "energy_above_hull_meV_per_atom": 85, "cohesive_energy_eV_per_atom": 4.3, "band_gap_eV": 0.0, "states_at_fermi_level_per_eV_per_atom": 1.16, "unenhanced_sommerfeld_coefficient_mJ_per_K2_per_mol_of_atoms": 2.74, "density_g_per_cm3": 4.72, "volume_Å3_per_atom": 31.4, "magnetic_order": "ferromagnetic", "kind_of_order_is_decided_in_this_method": false, "net_moment_μB_per_formula_unit": 2.54, "dimensions_of_bonding": 3, "is_polar": true, "nearest_neighbours_Å": {"Y–Y": 3.46, "Y–Zr": 3.47}, "neighbours": {"Y1": "8 Y at 3.46 to 3.65 Å and 4 Zr at 3.49 Å [anticuboctahedron]", "Y2": "12 Y at 3.55 to 3.65 Å [anticuboctahedron]", "Y3": "10 Y at 3.46 to 3.62 Å and 2 Zr at 3.47 Å [anticuboctahedron]", "Y4": "2 Zr at 3.49 Å and 10 Y at 3.50 to 3.77 Å [anticuboctahedron]", "Y5": "2 Zr at 3.48 Å and 10 Y at 3.48 to 3.77 Å [anticuboctahedron]", "Zr": "10 Y (2 at 3.47, 2 at 3.48 and 6 at 3.49 Å) and 2 Zr at 3.57 Å [anticuboctahedron]"}, "lowest_mixture_of_other_formulas": [{"formula": "Y", "share_of_atoms": 0.833}, {"formula": "Zr", "share_of_atoms": 0.167}], "energy_above_that_mixture_meV_per_atom": 85}, "structure": {"cell": {"a": 5.675, "b": 3.572, "c": 18.592}, "sites": [["Y", "2a", 0, 0, 0], ["Y", "2a", 0, 0, 0.3286], ["Y", "2a", 0, 0, 0.6592], ["Y", "2b", 0.5, 0, 0.213], ["Y", "2b", 0.5, 0, 0.8914], ["Zr", "2b", 0.5, 0, 0.5518]], "relaxed_in": "r²SCAN", "before_relaxation": {"source": "a calculated one from the Alexandria database", "space_group": "Amm2", "cell": {"a": 5.58, "b": 3.556, "c": 18.59}, "sites": [["Y", "2a", 0, 0, 0], ["Y", "2a", 0, 0, 0.3277], ["Y", "2a", 0, 0, 0.6587], ["Y", "2b", 0.5, 0, 0.2116], ["Y", "2b", 0.5, 0, 0.8922], ["Zr", "2b", 0.5, 0, 0.551]]}}, "notes_on_the_results": {"notes": ["Another structure of this formula, one from Alexandria in space group Cm, lies 12 meV per atom below the crystal. That structure has a formation energy of 0.073 eV per atom and 31.4 Å³ per atom, and is listed with 6 atoms in its primitive cell. On its own mesh of k-points, that structure's gap is zero in r²SCAN.", "The magnetic order is undecided, since the lowest states are too close to rank with confidence. DFT often gives a metal weak moments that the real one lacks, so this one's may not be real."]}, "run_times": {"relaxation_and_ground_state": ["The learned potential PET-MAD, first guess at the structure, which DFT may not use (6 atoms): 17 s on 4 vCPUs (AMD EPYC).", "r²SCAN single point, 12 runs: from 21 s (6 atoms, 160 k-points, light settings) to 92 s (12 atoms, 80 k-points, spin-polarised, light settings) on 4 vCPUs (Intel Xeon), summing to 9.8 min.", "r²SCAN single point, 2 runs (spin-polarised): 19 s (6 atoms, 480 k-points) and 54 s (12 atoms, 240 k-points) on 16 vCPUs.", "r²SCAN relaxation, 2 runs (6 atoms): 8 s (288 k-points, 4 steps) and 49 s (200 k-points, spin-polarised, 5 steps) on 16 vCPUs.", "r²SCAN single point with band energies (6 atoms, 480 k-points, bands at 202 k-points, spin-polarised): 55 s on 16 vCPUs (Intel Xeon).", "Together these used 90 vCPU-minutes."]}}